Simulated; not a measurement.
{"formula": "InAs", "space_group": "F-43m", "property": "a dopant's or impurity's charge states, levels and formation energy", "of": {"defect": "P on In's site"}, "series": ["Guests on In's site in InAs (F-43m)", "P on In's site in different crystals"], "results": {"r²SCAN+rVV10": {"method": {"name": "r²SCAN+rVV10 supercell at one k-point, searched from several starting structures in PBEsol, corrected for its size, and set against HSE06's band edges, with the energies of the states that are stable or nearly so from a larger supercell of 128 atoms at four k-points", "program": "VASP 6.6.1 for the supercells and the alignment of the band edges, and our DFT code for the host's permittivities, gap in HSE06 and competing phases, with our own scripts for the search, the relaxations and the size correction", "known_error": "As it's run here, against 16 measured levels of s and p elements on a site (12 in Si or Ge), this method was 0.09 eV off on average, or 7% of the gap (34% at worst), where guessing mid-gap is 31% off. That passed our mark. It gave no value for 2 more. For impurities of all sorts it missed our pass mark in Ge, since it lacked over a fifth of the levels and it often mistook the change from one guest to another: 29 levels were 24% of the gap off on average, and mostly too high. The tests of the method as it's run here weren't blind: the calculation, and our rules for which values count, were refined after results on those cases had been seen, though nothing was fitted to them. Formation energies were checked only for 8 interstitial 3d metals in Si, and were 0.43 eV (16%) from measured ones on average, and mostly too low.", "formation_energies": "They are VASP's, all lowered by 0.02 eV, which is our DFT code's difference from it on single points at a charge of +2, each with its own elements. That is because VASP's PAW files here are lighter."}, "values": {"host_band_gap_in_HSE06_eV": 0.43, "stable_charges": [2, 1], "further_charges_may_be_stable": true, "transition_levels": [{"charges": "+2/+1", "above_valence_band_eV": null, "below_conduction_band_eV": null}], "formation_energy_with_fermi_level_at_valence_band_top_eV": {"+2": 0.79, "+1": null}, "formation_energy_with_fermi_level_in_mid_gap_eV": 1.21, "growth_for_these_energies": {"favours_the_defect": "most", "chemical_potentials_from_elements_at_0_K_eV": {"P": 0.0, "In": -0.72}, "in_equilibrium_with": ["elemental As", "elemental P"]}}, "bader_charges": {"method": "Bader's partition of r²SCAN+rVV10's density in our DFT code, on VASP's structures and spins, in units of e. They are usually much smaller than formal charges.", "by_the_cell's_charge": {"+2": {"guest": -0.07, "atom_that_it_replaces": 0.84, "nearest_neighbours": [{"element": "As", "count": 4, "mean_charge": -0.47, "in_the_perfect_crystal": -0.84}]}}}, "second_code": {"method": "Our DFT code repeated the stable states in r²SCAN+rVV10 as single points on VASP's structures and spins, with its own PAW files and its own energies of the elements. It then searched each for a lower electronic state, with the spin free and the atoms held. The structures, the band edges, any change in a larger supercell and any hydrogen-like estimate are taken from the first calculation, so those aren't checked.", "formation_energy_from_the_elements_in_mid_gap": {"VASP_eV": 1.96, "dft_eV": 1.94, "difference_as_percent": -1.0}, "search_by_charge": {"+2": "It found no state more than 0.05 eV lower."}}}, "HSE06": {"method": {"name": "HSE06 supercell at one k-point, with the atoms relaxed from where r²SCAN+rVV10 left them after a search in PBEsol, and corrected for its size, with r²SCAN+rVV10's changes of energy in a larger supercell of 128 atoms at four k-points", "program": "Our DFT code, after the semilocal runs in VASP 6.6.1, with our own scripts for the search, the relaxations and the size correction", "known_error": "As it's run here, against 18 measured levels of s and p elements on a site (13 in Si or Ge), this method was 0.08 eV off on average, or 9% of the gap (36% at worst), and mostly too high, where guessing mid-gap is 32% off. That passed our mark. For impurities of all sorts it missed our pass mark in Ge, since it lacked over a fifth of the levels and it often mistook the change from one guest to another: 30 levels were 24% of the gap off on average, and mostly too high. The tests of the method as it's run here weren't blind: the calculation, and our rules for which values count, were refined after results on those cases had been seen, though nothing was fitted to them."}, "values": {"host_band_gap_eV": 0.43, "stable_charges": null, "transition_levels": [{"charges": "+2/+1", "above_valence_band_eV": null, "below_conduction_band_eV": null}, {"charges": "+1/0", "above_valence_band_eV": null, "below_conduction_band_eV": null}]}}, "DD-RSH-CAM": {"method": {"name": "DD-RSH-CAM supercell at one k-point, with the atoms relaxed from where r²SCAN+rVV10 left them after a search in PBEsol, and corrected for its size, with r²SCAN+rVV10's changes of energy in a larger supercell of 128 atoms at four k-points", "program": "Our DFT code, after the semilocal runs in VASP 6.6.1, with our own scripts for the search, the relaxations and the size correction", "known_error": "As it's run here, against 16 measured levels of s and p elements on a site (13 in Si or Ge), this method was 0.10 eV off on average, or 10% of the gap (42% at worst), and mostly too high, where guessing mid-gap is 31% off. That passed our mark. It gave no value for 2 more. For impurities of all sorts it missed our pass mark in Ge, since it lacked over a fifth of the levels and it often mistook the change from one guest to another: 30 levels were 23% of the gap off on average, and mostly too high. The tests of the method as it's run here weren't blind: the calculation, and our rules for which values count, were refined after results on those cases had been seen, though nothing was fitted to them."}, "values": {"host_band_gap_eV": 0.53, "stable_charges": null, "transition_levels": [{"charges": "+2/+1", "above_valence_band_eV": null, "below_conduction_band_eV": null}, {"charges": "+1/0", "above_valence_band_eV": null, "below_conduction_band_eV": null}]}}}, "agreement": "This defect has settled charges or levels only in r²SCAN+rVV10, so no other functional confirms them.", "formation_energy_from_the_elements_in_mid_gap": {"about": "The guest comes from its element at 0 K, and any atom that it replaces returns to its own, so no compound limits their chemical potentials. The Fermi level is in the middle of HSE06's gap, and each method has its own lowest charge there. The elements have r²SCAN's structures and magnetic orders in each method, but for weak moments and moves worth under 0.05 eV, and any change that r²SCAN found in a larger supercell is added in each. Unless it's noted otherwise, the r²SCAN and rev-vdW-DF2 values are VASP's, shifted by our DFT code's difference from it on single points in r²SCAN. The HSE06 value comes from the same code and supercells as its levels, with no dispersion forces. The rev-vdW-DF2 value comes from single points in VASP on r²SCAN's structures and spins, at each charge within 0.5 eV of the lowest in r²SCAN. HSE06's and rev-vdW-DF2's formation energies haven't been checked against measurements.", "r²SCAN+rVV10": {"program": "VASP, shifted towards our DFT code", "charge": 2, "energy_eV": 1.94}, "HSE06": {"no_value": "It isn't settled in this method."}, "rev-vdW-DF2": {"program": "VASP, shifted towards our DFT code", "charge": 2, "energy_eV": 1.34}, "agreement": {"on_the_sign": "they agree", "spread_eV": 0.6, "spread_as_percent_of_the_mean_size": 37}}, "explaining_quantities": {"about": "These are for the first supercell, and the charges that came out stable, except those whose energy is only an estimate. Each functional relaxes from the last one's structure, and stops once it's predicted to gain under 8 meV more (16 in r²SCAN, after its first step), so distances may be a few hundredths of an Å off its own minimum, or still the last one's. One k-point can split bonds that should be equal, by as much as 6% for a soft centre in a narrow gap, and so a splitting of that size doesn't show a real distortion. A guest's move off its site may be false too. Orbitals are Kohn–Sham ones at the supercell's one k-point, which misses the band edges, and count from that functional's own valence-band top with no correction for the cell's charge, so they aren't transition levels. The nearest atoms needn't all be bonded.", "host_band_edges_on_r²SCAN+rVV10's_structure_with_the_mean_potentials_aligned": {"r²SCAN+rVV10": {"valence_band_top_eV": 0.0, "conduction_band_bottom_eV": 0.13}, "HSE06": {"valence_band_top_eV": -0.16, "conduction_band_bottom_eV": 0.26}}, "host_static_permittivity_in_HSE06_principal_values": [14.7, 14.7, 14.7], "r²SCAN+rVV10": {"moments_and_shares": "within VASP's atomic spheres", "nearest_atoms_of_the_replaced_atom_Å": {"As": [2.63, 2.63, 2.64, 2.64]}, "by_charge": {"+2": {"no_atom_moved_in_this_functional": true, "nearest_atoms_Å": {"As": [2.39, 2.4, 2.41, 2.41]}, "guest_off_its_site_Å": 0.02, "largest_move_of_a_host_atom_Å": 0.25, "the_cell's_moment_μB": 0, "highest_filled_orbital": {"eV": -0.18, "percent_on_the_guest": 0}, "lowest_empty_orbital": {"eV": 0.47, "percent_on_the_guest": 17}}}}, "HSE06": {"moments_and_shares": "Hirshfeld's and Voronoi's, in our DFT code", "nearest_atoms_of_the_replaced_atom_Å": {"As": [2.63, 2.63, 2.64, 2.64]}, "by_charge": {"+2": {"is_settled": false, "nearest_atoms_Å": {"As": [2.4, 2.4, 2.41, 2.41]}, "guest_off_its_site_Å": 0.01, "largest_move_of_a_host_atom_Å": 0.24, "the_cell's_moment_μB": 0, "highest_filled_orbital": {"eV": -0.25, "percent_on_the_guest": 0}, "lowest_empty_orbital": {"eV": 0.94, "percent_on_the_guest": 12}}}}, "DD-RSH-CAM": {"moments_and_shares": "Hirshfeld's and Voronoi's, in our DFT code", "nearest_atoms_of_the_replaced_atom_Å": {"As": [2.63, 2.63, 2.64, 2.64]}, "by_charge": {"+2": {"is_settled": false, "no_atom_moved_in_this_functional": true, "nearest_atoms_Å": {"As": [2.39, 2.4, 2.41, 2.41]}, "guest_off_its_site_Å": 0.02, "largest_move_of_a_host_atom_Å": 0.25, "the_cell's_moment_μB": 0, "highest_filled_orbital": {"eV": -0.23, "percent_on_the_guest": 0}, "lowest_empty_orbital": {"eV": 0.9, "percent_on_the_guest": 12}}}}}, "structure": {"host": {"relaxed_in": "r²SCAN+rVV10", "relaxed_by": "our DFT code", "cell": {"a": 6.082}, "sites": [["In", "4a", 0, 0, 0], ["As", "4c", 0.25, 0.25, 0.25]], "starting_structure": "a measured one from the Crystallography Open Database"}, "defect_in_r²SCAN+rVV10": {"supercell_vectors_Å": [[9.123, 0.0, -9.123], [0.0, 9.123, -9.123], [9.123, 9.123, 0.0]], "the_16_nearest_atoms_from_the_guest_by_charge_Å": {"+2": [["As", 1.38, 1.39, 1.38], ["As", -1.38, 1.4, -1.38], ["As", -1.4, -1.38, 1.39], ["As", 1.4, -1.38, -1.39], ["In", -0.05, -3.02, -3.03], ["In", -3.03, -3.02, -0.06], ["In", 0.06, -3.02, 3.04], ["In", 3.04, -3.02, 0.06], ["In", -3.03, -0.04, -3.04], ["In", 3.03, 0.08, -3.03], ["In", -3.03, 0.08, 3.03], ["In", -3.02, 3.05, 0.06], ["In", 3.04, -0.03, 3.04], ["In", 3.03, 3.05, -0.06], ["In", 0.06, 3.05, -3.03], ["In", -0.06, 3.05, 3.03]]}}}, "notes": {"on all the methods": ["Charges from +2 to −4 were calculated, in a supercell of 54 atoms whose images lie 12.9 Å apart. There, at one mean-value k-point, away from Γ, VASP relaxed 58 defect structures with PBEsol, and then, with r²SCAN+rVV10, the best at each charge that the defect held. A relaxation stops, often at its first step in the second functional, once it is predicted to gain under 4 meV more in the first or 8 meV in the second (16 after its first step), and that gain is counted. One that runs out of steps may have up to 50 meV left. The size correction (after Kumagai and Oba) uses a static permittivity of 14.7, from our DFT code's perturbation theory with HSE06. Of the structures in PBEsol, 28 began from random distortions, at charges of +2, +1 and 0, and one of these came to no usable end. Where PBEsol left other forms near the best there, the lowest few were relaxed in r²SCAN+rVV10 too. Last, two in PBEsol began from the best structure of a nearby charge. That stage found no clearly lower state that is counted.", "At a charge of +2, it has 4 As at 2.40 Å, where In had 4 As at 2.63 Å.", "Only the nearest neighbours are listed, so longer bonds may be left out.", "Every value leaves out spin–orbit coupling, which in r²SCAN+rVV10 narrows the host's gap by 0.11 eV (80%).", "The host was relaxed with its symmetry kept. On a coarser k-mesh that both codes took, VASP's gap with the supercell's PAW files differs from our DFT code's in HSE06 by −0.006 eV (−1.5%), and in DD-RSH-CAM by −0.042 eV (−7.8%). The conduction-band bottom is set by our DFT code's gap, so depths below it from VASP's cells would change by as much against VASP's own.", "DD-RSH-CAM's share of exact exchange comes from the electronic permittivity in HSE06, since r²SCAN nearly closes the gap, and wasn't made self-consistent. Fitted to the screening in the random-phase approximation on r²SCAN's bands, its inverse range is 1.17 Å⁻¹.", "Spin–orbit coupling closes the host's gap in r²SCAN, or nearly does, and may invert its bands, so that gap's change may understate how far the edges move.", "The search can still miss a lower structure. In 91 settled defects of a random sample, twelve further random starting structures at each charge that they held lowered the least energy at some Fermi level by over 0.1 eV in 11, in r²SCAN's first supercell. The median of those falls was 0.4 eV (17% of the gap), and the largest 1.9 eV. Counting unstable charges too, 27 of 424 states fell by over 0.1 eV. This record's values include no such further random structures.", "To scale any error here, 0.1 eV is 23% of this crystal's gap in HSE06. The tests and other runs of ours that the methods' notes cite mostly used earlier builds of the programs."], "on r²SCAN+rVV10": ["Aligned by the mean electrostatic potential, HSE06's valence-band top lies 0.16 eV below r²SCAN+rVV10's, and its conduction-band bottom 0.14 eV above r²SCAN+rVV10's, whose gap is 0.13 eV with the supercell's settings. Unless it is said below, a deep level stays put while those edges move, so its depth changes by that edge's shift.", "With r²SCAN+rVV10, VASP also relaxed the states that are stable or nearly so in a larger supercell, of 128 atoms whose images lie 17.2 Å apart, and corrected them likewise. That changed their energies by −0.13 eV at +2, +0.07 eV at +1 and +0.23 eV at 0. In that cell they and the perfect crystal were last relaxed with four k-points in place of one, which by itself changed their energies by up to 0.08 eV. The results include those changes, while the structures are the first cell's. Any other charge takes the change of the nearest one that was repeated. Counting from the valence-band top, the first cell alone gave (+2/+1) at 0.22 eV; (+1/0) not settled. A still larger cell might move the formation energy by up to as much again, either way.", "The level (+2/+1) isn't settled: at a charge of +1, the search for a trapped electron found, as its lowest, one that has at most a quarter of its orbital on any one atom, and whose depth this method can't give. It isn't known whether the defect can turn negative.", "These further numbers aren't settled. By r²SCAN+rVV10's own states, at +2, +1, 0, −1, −2, −3 and −4, (+2/+1) lies 0.00 eV inside the conduction band, and (+1/0) lies 0.26 eV inside the conduction band. At a charge of +1 the search for a trapped electron found one that is bound by 0.22 eV, but only 18% of it lies on its leading atom. The distortion that traps the electron costs 0.19 eV, so that its light would peak at 0.01 eV.", "Whether a charge more negative than +1 is stable isn't known, since that turns on an energy that this method can't give.", "These numbers aren't settled, and are only for information. With the Fermi level at the valence-band top, the formation energy came out at 1.20 eV or less at a charge of +1, 1.62 eV or less at 0, 3.24 eV at −1, 4.86 eV at −2, 6.79 eV at −3 and 8.76 eV at −4. A bound isn't a run's energy, but that of the next charge with a weakly bound carrier added.", "The chemical potentials rest on energies at 0 K in r²SCAN+rVV10, by our DFT code, of the elements, the host and any competing phases, each relaxed within its symmetry and searched for lower magnetic states in small cells. Those phases were picked from lists of known and predicted crystals by earlier calculations and learned potentials' estimates, so one may have been missed. Unmeasured cells that seem to be only the host with a little of the guest weren't counted."], "on HSE06": ["Our DFT code then relaxed the perfect cell and seven of the defect's structures in HSE06, on the same lattice but without dispersion forces. The perfect cell's atoms hardly moved. The valence-band top is the perfect cell's highest level, moved by HSE06's step from its k-point to the true top, and the gap of 0.4 eV is HSE06's by our DFT code.", "At each structure's end our DFT code searched for a lower electronic state, with the net spin free. The atoms were held in that search, so it can miss a state that is lower only once they have moved. For the states that count it found none more than 0.03 eV lower.", "With r²SCAN+rVV10, VASP also relaxed the states that are stable or nearly so in a larger supercell, of 128 atoms whose images lie 17.2 Å apart, and corrected them likewise. That changed their energies by −0.13 eV at +2, +0.07 eV at +1 and +0.23 eV at 0. In that cell they and the perfect crystal were last relaxed with four k-points in place of one, which by itself changed their energies by up to 0.08 eV. HSE06 wasn't run in that cell, and its energies at those charges are given the same changes. Any other charge takes the change of the nearest one that was repeated.", "As the Fermi level rises through the gap, the defect's charge seems to go from +2 to +1, then 0. (+2/+1) isn't settled: at a charge of +1, the search for a trapped electron found, as its lowest, one that has at most a quarter of its orbital on any one atom, and whose depth this method can't give. (+1/0) isn't settled: at a charge of +1, the search for a trapped electron found, as its lowest, one that has at most a quarter of its orbital on any one atom, and whose depth this method can't give. It isn't known whether the defect can turn negative.", "Counting from the valence-band top, the study from r²SCAN+rVV10's energies, in the same gap, has (+2/+1) not settled; (+1/0) not settled. Not all of that study's levels are settled.", "The defect's own relaxation in HSE06 gained 0.00 eV at +2, 0.01 eV at +1, 0.00 eV at 0, 0.02 eV at −1, 0.08 eV at −2, 0.02 eV at −3 and 0.02 eV at −4.", "These further numbers aren't settled. By HSE06's own states, at +2, +1, 0, −1, −2, −3 and −4, (+2/+1) lies 0.13 eV inside the conduction band, and (+1/0) lies 0.34 eV inside the conduction band."], "on DD-RSH-CAM": ["Our DFT code then relaxed the perfect cell and seven of the defect's structures in DD-RSH-CAM, on the same lattice but without dispersion forces. The perfect cell's atoms hardly moved. The valence-band top is the perfect cell's highest level, moved by DD-RSH-CAM's step from its k-point to the true top, and the gap of 0.5 eV is DD-RSH-CAM's by our DFT code. DD-RSH-CAM's share of exact exchange falls from 100% at short range to 8% at long range, which is the inverse of the crystal's electronic permittivity, and is half way between at 0.4 Å.", "At each structure's end our DFT code searched for a lower electronic state, with the net spin free. The atoms were held in that search, so it can miss a state that is lower only once they have moved. For the states that count it found none more than 0.03 eV lower.", "With r²SCAN+rVV10, VASP also relaxed the states that are stable or nearly so in a larger supercell, of 128 atoms whose images lie 17.2 Å apart, and corrected them likewise. That changed their energies by −0.13 eV at +2, +0.07 eV at +1 and +0.23 eV at 0. In that cell they and the perfect crystal were last relaxed with four k-points in place of one, which by itself changed their energies by up to 0.08 eV. DD-RSH-CAM wasn't run in that cell, and its energies at those charges are given the same changes. Any other charge takes the change of the nearest one that was repeated.", "As the Fermi level rises through the gap, the defect's charge seems to go from +2 to +1, then 0. (+2/+1) isn't settled: at a charge of +1, the search for a trapped electron found, as its lowest, one that has at most a quarter of its orbital on any one atom, and whose depth this method can't give. (+1/0) isn't settled: at a charge of +1, the search for a trapped electron found, as its lowest, one that has at most a quarter of its orbital on any one atom, and whose depth this method can't give. It isn't known whether the defect can turn negative.", "Counting from the valence-band top, the study from r²SCAN+rVV10's energies, in HSE06's gap of 0.4 eV, has (+2/+1) not settled; (+1/0) not settled. Not all of that study's levels are settled.", "The defect's own relaxation in DD-RSH-CAM gained 0.00 eV at +2, 0.00 eV at +1, 0.00 eV at 0, 0.02 eV at −1, 0.01 eV at −2, 0.01 eV at −3 and 0.01 eV at −4.", "These further numbers aren't settled. By DD-RSH-CAM's own states, at +2, +1, 0, −1, −2, −3 and −4, (+2/+1) lies 0.01 eV inside the conduction band, and (+1/0) lies 0.23 eV inside the conduction band."]}, "run_times": ["HSE06 single point, with a search for lower states, in our DFT code (54 atoms): 255 s on 8 vCPUs (AMD EPYC).", "HSE06 relaxation, with a search for lower states, in our DFT code (54 atoms): 146 s on 8 vCPUs (AMD EPYC).", "HSE06 band edges of the host in our DFT code (2 atoms): 5 s on 16 vCPUs (AMD EPYC).", "HSE06 relaxation, with a search for lower states, in our DFT code, 7 runs (54 atoms): 14 to 27 s each on one H200.", "DD-RSH-CAM single point, with a search for lower states, in our DFT code (54 atoms): 230 s on 8 vCPUs (AMD EPYC).", "DD-RSH-CAM relaxation, with a search for lower states, in our DFT code (54 atoms): 110 s on 8 vCPUs (AMD EPYC).", "DD-RSH-CAM band edges of the host in our DFT code (2 atoms): 8 s on 16 vCPUs (AMD EPYC).", "DD-RSH-CAM relaxation, with a search for lower states, in our DFT code, 7 runs (54 atoms): 18 to 32 s each on one H200.", "HSE06 single point of a reference in our DFT code, 2 runs (1 to 4 atoms): 9 to 15 s each on 8 vCPUs (AMD EPYC).", "r²SCAN+rVV10 single point, with a search for lower states, in our DFT code, 2 runs (54 atoms): 40 to 44 s each on 8 vCPUs (AMD EPYC).", "r²SCAN+rVV10 single point of a reference in our DFT code, 2 runs (1 to 4 atoms): 3 to 6 s each on 8 vCPUs (AMD EPYC, Intel Xeon)."]}